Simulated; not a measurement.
{"formula": "CaAg2F6", "space_group": "P-1", "property": "surface energy and band edges", "of": {"face": "(0 1 1)", "termination": "F, with 2 F at 0.23 Å beneath it as cut"}, "method": {"name": "r²SCAN+rVV10 on a slab, with HSE06 for the band edges that are marked so", "program": "dft", "known_error": "Magnets with a gap are untested, and on ten faces of other crystals ionisation energies were on average 0.8 eV too low in r²SCAN and 0.4 eV off in HSE06, and up to 1.7 and 1.1 too low."}, "notes": ["The slab was started in the crystal's magnetic order, and no other was tried at the face.", "The band edges are the crystal's own, and leave out the face's states in the gap.", "The moments are sizes, for each element's outermost atoms, however deep those lie. Each is within a sphere whose radius is about 0.4 of its atom's shortest bond, so a change in that bond at the face changes the value by that alone.", "The slab's atoms weren't shaken in DFT, so any distortion that orders the orbitals at the face may have been missed. In our tests with a U on six faces whose ions have a choice of orbitals, shaking lowered two surface energies, by 12 and 23%.", "The slab is bare and stoichiometric. A learned potential (PET-OMat) chose its cut and starting positions, from which r²SCAN+rVV10 relaxed it, with its middle held. A reconstruction may have been missed.", "The remaining notes are on the crystal's structure and ground state.", "Without a U, the gap in r²SCAN+rVV10 of a compound with moments on an open d shell can be several times too narrow.", "r²SCAN+rVV10 can choose the wrong magnetic order, or give one to a crystal that really has none."], "caution": "The crystal's structure or ground state is in some doubt; see the notes after the results.", "structure": {"cell": {"a": 3.898, "b": 5.44, "c": 6.246, "alpha": 104.49, "beta": 105.08, "gamma": 97.99}, "sites": [["Ag", "2i", 0.3498, 0.3371, 0.6663], ["Ca", "1a", 0, 0, 0], ["F", "2i", 0.1331, 0.8842, 0.3388], ["F", "2i", 0.1836, 0.3846, 0.3232], ["F", "2i", 0.4692, 0.7573, 0.016]], "relaxed_in": "r²SCAN+rVV10", "starting_structure": "a calculated one from the Alexandria database", "slab": {"atoms": 108, "thickness_A": 20.2, "surface_cell": {"a": 7.8, "b": 9.25, "gamma": 84.6}}}, "values": {"surface_energy_J_per_m2": 0.37, "ionisation_energy_eV": 7.78, "electron_affinity_eV": 6.87, "ionisation_energy_hse06_eV": 8.97, "electron_affinity_hse06_eV": 6.3, "gap_at_face_eV": 0.8, "filled_surface_states_above_valence_top_eV": 0.11, "tensile_surface_stress_averaged_over_directions_N_per_m": 1.0, "outer_atoms_move_out_from_slab_middle_A": {"F": -0.07}, "moment_within_spheres_of_topmost_atoms_μB": {"Ag": 0.56}, "their_moment_within_spheres_in_the_crystal_μB": {"Ag": 0.56}}, "ground_state": {"method": "r²SCAN+rVV10", "program": "dft", "energy_above_hull_meV_per_atom": 58, "magnetic_order": "antiferromagnetic", "kind_of_order_is_decided_in_this_method": false}, "notes_on_the_results": {"notes": ["The cut breaks 5.6 Ca–F (2.38 Å) bonds per nm², besides 11.1 Ag–F (2.62 to 2.64 Å) contacts, for the two new faces together.", "The remaining notes are on the crystal's structure and ground state.", "The crystal's relaxation began in space group C2/m with 9 atoms in the primitive cell, and didn't keep that symmetry.", "The magnetic order is undecided, since a start with parallel spins from this structure ends lower.", "Against the structure on which the magnetic orders were first compared, the lowest one's relaxation strains the crystal by up to 14.2% and shifts atoms by up to 0.66 Å.", "Relaxed from the crystal's structure, a start with parallel spins ends as low or lower, so the magnetic order is in doubt."]}, "run_times": {"this_property": ["The learned potential PET-OMat, first guess at the structure, which DFT may not use (18 atoms): 9 s on 4 vCPUs (AMD EPYC).", "The learned potential PET-OMat, screening and relaxations of candidate slabs, 4 runs: from 2.0 min (at most 96 atoms, 1 face) to 8.4 min (at most 96 atoms, 15 faces) on 16 vCPUs (AMD EPYC), summing to 16 min.", "r²SCAN+rVV10 relaxation in a fixed cell, 7 runs (spin-polarised, cell with vacuum): from 32 s (36 atoms, 12 k-points, 7 steps) to 2.6 min (36 atoms, 30 k-points, 7 steps) on 16 vCPUs, summing to 12 min.", "r²SCAN+rVV10 single point, 12 runs (spin-polarised): from 11 s (18 atoms, 160 k-points) to 4.7 min (54 atoms, 63 k-points, cell with vacuum) on 16 vCPUs, summing to 18 min.", "r²SCAN+rVV10 single point with band energies, 5 runs (spin-polarised): from 7 s (18 atoms, 30 k-points, bands at 1 k-point) to 9.4 min (108 atoms, 15 k-points, bands at 17 k-points, cell with vacuum) on 16 vCPUs, summing to 19 min.", "HSE06 single point with band energies (18 atoms, 30 k-points, bands at 5 k-points, spin-polarised): 49 s on 16 vCPUs (Intel Xeon).", "HSE06 single point, 3 runs (spin-polarised, cell with vacuum): from 3.7 min (36 atoms, 12 k-points) to 15 min (72 atoms, 6 k-points) on 16 vCPUs, summing to 25 min.", "Together these used 24 vCPU-hours.", "These runs were for 3 cuts of its faces together."]}}